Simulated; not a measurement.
{"formula": "AlGeO3", "space_group": "P-31m", "property": "refractive index and optical absorption", "method": {"name": "r²SCAN by independent particles, moved to HSE06's gap, without excitons, local fields, phonons or spin–orbit coupling", "program": "dft", "known_error": "In our tests on 54 crystals with direct gaps over 1.2 eV, it missed the refractive index measured below the gap by 3% on average, while Abbe numbers were about a quarter too high, and absorption near the edge was often only half the measured."}, "notes": ["The remaining notes are on the crystal's structure and ground state.", "The gap in r²SCAN is typically 20 to 30% too narrow, by our tests."], "structure": {"cell": {"a": 4.822, "c": 5.785}, "sites": [["Al", "2c", "1/3", "2/3", 0], ["Ge", "2e", 0, 0, 0.2916], ["O", "6k", 0.3446, 0, 0.1798]], "relaxed_in": "r²SCAN", "starting_structure": "a calculated one from the Open Quantum Materials Database"}, "values": {"refractive_index_at_long_wavelengths": 1.78, "electronic_permittivity": 3.18, "refractive_index_at_589_nm": 1.81, "refractive_index_at_589_nm_by_polarisation": {"across c": 1.79, "along c": 1.85}, "birefringence_at_long_wavelengths": 0.042, "birefringence_at_589_nm": 0.054, "abbe_number": 43, "onset_of_direct_absorption_at_1_per_μm_eV": 5.07, "onset_above_band_gap_eV": 0.03, "onset_of_direct_absorption_at_10_per_μm_eV": 6.01, "direct_absorption_at_589_nm_per_μm": 0, "efficiency_of_an_ideal_solar_cell_0.5_μm_thick_by_direct_absorption_percent": 0.0}, "ground_state": {"method": "r²SCAN", "program": "dft", "energy_above_hull_meV_per_atom": 19, "magnetic_order": "none"}, "notes_on_the_results": {"notes": ["Every transition is moved up by 0.94 eV, which makes the least direct gap 5.04 eV, as in HSE06. That is also its band gap.", "The transition across r²SCAN's least direct gap, at A, is allowed: its Kane energy 2|p|²/m is 3.69 eV, as a mean over polarisations (0.00 across c and 11 along c).", "Some polarisation reaches 1 per μm at 5.04 eV, and at 5.85 eV all of them do, a spread of 0.81 eV. By axis, it is first reached at 5.85 eV across c and 5.04 eV along c.", "Up to 12 eV, the mean ε₂, smoothed, has peaks of 2.9 at 7.4 eV, 2.9 at 9.2 eV and 3.1 at 10.8 eV.", "The onsets share the error of HSE06's gap. In our tests on crystals other than halides to which it gave 4 to 6 eV, HSE06 missed 14 measured band gaps by 0.4 eV on average, nearly always too narrow, and 28 edges of absorption by as much, either way."]}, "run_times": {"this_property": ["HSE06 single point with band energies (10 atoms, 4×4×4 k-mesh, bands at 1 k-point): 11 s on 16 vCPUs (AMD EPYC).", "r²SCAN single point with independent-particle optics, 2 runs (10 atoms, 180 k-points): 5 s (1 k-point for the optics, 17 empty bands) and 2.9 min (28 empty bands) on 4 vCPUs (AMD EPYC).", "Together these used 15 vCPU-minutes."]}}